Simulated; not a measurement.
{"formula": "Sr2CdGe2OS6", "space_group": "P-42_1m", "property": "relaxed structure and ground state", "method": {"name": "r²SCAN", "program": "VASP 6.6.1", "in_general": "The crystal is relaxed with density functional theory in VASP, a plane-wave PAW code, using r²SCAN, a meta-GGA functional, with spin. DFT starts from a learned potential's guess (PET-MAD or PET-OMat) where that lies near the starting structure, and from the starting structure too where the guess goes far. A few collinear magnetic orders are tried wherever a moment survives, and the relaxation keeps the starting symmetry unless such an order lowers it. All this is at 0 K, for perfectly ordered crystals, without zero-point energy, spin–orbit coupling, a Hubbard U or long-range dispersion forces. VASP gives the energies, forces and stresses, and our own optimiser moves the atoms and the cell, with the stress corrected for the finite cutoff."}, "structure": {"cell": {"a": 9.665, "c": 6.242}, "sites": [["Sr", "4e", 0.1556, 0.6556, 0.4881], ["Cd", "2a", 0, 0, 0], ["Ge", "4e", 0.3759, 0.8759, 0.0948], ["O", "2c", 0, 0.5, 0.7875], ["S", "4e", 0.3663, 0.8663, 0.7503], ["S", "8f", 0.0625, 0.1845, 0.7345]], "relaxed_in": "r²SCAN", "starting_structure": "a measured one from the Crystallography Open Database", "before_relaxation": {"space_group": "P-42_1m", "cell": {"a": 9.608, "c": 6.208}, "sites": [["Sr", "4e", 0.1563, 0.6563, 0.4885], ["Cd", "2a", 0, 0, 0], ["Ge", "4e", 0.3757, 0.8757, 0.0952], ["O", "2c", 0, 0.5, 0.7896], ["S", "4e", 0.3658, 0.8658, 0.75], ["S", "8f", 0.0624, 0.1842, 0.734]]}}, "values": {"volume_Å3_per_atom": 24.29, "density_g_per_cm3": 3.65, "formation_energy_eV_per_atom": -1.414, "cohesive_energy_eV_per_atom": 4.15, "band_gap_eV": 2.88, "least_direct_gap_eV": 2.95, "magnetic_order": "none"}, "measured": ["The calculation began from the structure of COD 7245028 (Tian et al., RSC Advances, 2022, doi:10.1039/D2RA02605H)."], "notes_on_the_results": {"notes": ["Relaxed Sr₂CdGe₂OS₆: space group P-42_1m, 24 atoms in the primitive cell, 24.29 Å³ per atom, 3.65 g/cm³", "Neighbours: Sr has 1 O at 2.83 Å and 7 S at 3.03 to 3.31 Å. Cd has 4 S at 2.51 Å [CdS₄ tetrahedron, angles 97 to 116°]. Ge has 1 O at 1.85 Å and 3 S (1 at 2.15 and 2 at 2.22 Å) [GeOS₃ tetrahedron, angles 100 to 117°]. O has 2 Ge at 1.85 Å (133° apart) and 2 Sr at 2.83 Å. S1 has 1 Ge at 2.15 Å and 3 Sr (2 at 3.17 and 1 at 3.31 Å). S2 has 1 Ge at 2.22 Å, 1 Cd at 2.51 Å (Ge–S–Cd 110°) and 2 Sr at 3.03 and 3.07 Å. The shortest Ge–Ge distance is 3.39 Å, Sr–Ge 3.77 Å and Cd–Ge 3.87 Å.", "Formation energy: −1.414 eV per atom, from fcc Sr (space group Fm-3m, ferromagnetic in r²SCAN, unlike the real metal; the moments lower it by about 8 meV per atom), hcp Cd (space group P6_3/mmc), Ge (space group Fd-3m), O₂ molecules and orthorhombic S₈ (space group Fddd).", "Magnetism: no moments survive from a start with parallel spins.", "Band gap (r²SCAN): 2.88 eV, indirect, from Z to Γ. The least direct gap is 2.95 eV, at Γ."]}, "run_times": {"this_calculation": ["The learned potential PET-MAD, first guess at the structure, which DFT may not use (24 atoms): 12 s on 4 vCPUs (AMD EPYC).", "VASP, r²SCAN single point (24 atoms, 8 k-points, spin-polarised, light settings): 12 min on 4 vCPUs (AMD EPYC).", "VASP, r²SCAN single point (24 atoms, 45 k-points): 2.5 min on 16 vCPUs (AMD EPYC).", "The learned potential PET-OMat, finite-difference Hessian to precondition DFT's relaxation (24 atoms): 10 s on 4 vCPUs (AMD EPYC).", "VASP, r²SCAN relaxation (24 atoms, 8 k-points, 3 steps): 6.5 min on 16 vCPUs (Intel Xeon).", "VASP, r²SCAN single point with band energies (24 atoms, 16 k-points, bands at 53 k-points): 9.8 min on 16 vCPUs (AMD EPYC).", "Together these used 5.8 vCPU-hours."]}}